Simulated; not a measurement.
{"formula": "Nb2MnAl3", "space_group": "P6_3/mmc", "property": "Bader charges", "method": {"name": "r²SCAN, with Bader's analysis of the density", "program": "our DFT code", "known_error": "In our tests on over 100 crystals, our DFT code's and VASP's mean charges of an element differed by 0.01 e in the median, and by about 0.3 e at most, in perchlorates, where our DFT code's match a calculation with all the electrons."}, "notes": ["A Bader charge is not an oxidation state: in a salt it's usually smaller, and in an alloy it also counts how the atoms share the space.", "Our own script averages the atoms' charges, and gives any maximum of the density on a bond between two like atoms of a non-metal or metalloid to those atoms.", "Electrons between the atoms, as in an electride, count as an atom's unless the density has a maximum there.", "The remaining notes are on the crystal's structure and ground state.", "r²SCAN can give a metal moments that are too large, or that the real one lacks, and can choose the wrong order."], "caution": "The crystal's structure or ground state is in some doubt; see the notes after the results.", "values": {"mean_charges_e": {"Nb": 0.48, "Mn": -1.27, "Al": 0.11}, "mean_basin_volumes_Å3": {"Nb": 17.6, "Mn": 18.1, "Al": 13.3}}, "structure": {"cell": {"a": 5.128, "c": 8.188}, "sites": [["Nb", "4f", "1/3", "2/3", 0.0622], ["Mn", "2a", 0, 0, 0], ["Al", "6h", 0.8311, 0.6622, 0.25]], "relaxed_in": "r²SCAN", "starting_structure": "a calculated one from the Alexandria database"}, "ground_state": {"method": "r²SCAN", "program": "our DFT code", "energy_above_hull_meV_per_atom": 0, "magnetic_order": "antiferromagnetic"}, "notes_on_the_results": {"notes": ["The remaining notes are on the crystal's structure and ground state.", "A non-collinear magnetic order, of which none was calculated, is likely to be lower.", "In its magnetic order, a distortion strains the crystal by up to 0.3%, which is averaged out in the structure that is given."]}, "run_times": {"this_property": ["Our DFT code, r²SCAN single point with Bader charges (24 atoms, 224 k-points, spin-polarised): 38 s on 16 vCPUs (AMD EPYC)."]}}